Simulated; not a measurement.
{"formula": "K3SmAs2S8", "space_group": "C2/c", "property": "the gap and the moments in a hybrid functional", "method": {"name": "a hybrid functional, starting from the crystal as relaxed in r²SCAN+rVV10", "program": "dft", "settings": {"hybrid": "r2SCAN0"}, "run_in": "r²SCAN0", "as_run": ["The DFT code calculated the crystal as relaxed in r²SCAN+rVV10, with no atom moved, in r²SCAN0, which has 25% exact exchange at every range, with the rest of exchange and correlation from r²SCAN."], "in_general": "Bands and any moments are made self-consistent in the hybrid from the ground state's magnetic order, with atoms held and without spin–orbit coupling. The less a crystal screens, the more exact exchange it needs. In our tests against 125 nonmagnetic solids' measured gaps, HSE06 was mostly nearer where PBE0 gave under 5 eV, which averaged 0.5 too wide. PBE0 was nearer above. Beyond 6.5 eV both fell short. The DFT code gives the levels and the moments, and our own scripts find the band edges among them.", "caveats": ["The 4f electrons of Sm are held in the core, so these bands lack their levels, some of which may really lie inside a gap.", "Our PAW files hold the 4f electrons of Sm in the core, as those of a trivalent ion, so its 4f moments and levels are left out unless a method treats that shell by name."]}, "notes": ["The DFT code calculated the crystal as relaxed in r²SCAN+rVV10, with no atom moved, in r²SCAN0, which has 25% exact exchange at every range, with the rest of exchange and correlation from r²SCAN.", "The 4f electrons of Sm are held in the core, so these bands lack their levels, some of which may really lie inside a gap."], "structure": {"cell": {"a": 10.365, "b": 18.595, "c": 8.753, "beta": 116.46}, "sites": [["K", "4a", 0, 0, 0], ["K", "4e", 0, 0.2362, 0.25], ["K", "4e", 0, 0.4957, 0.25], ["Sm", "4e", 0, 0.7435, 0.25], ["As", "8f", 0.219, 0.3785, 0.1047], ["S", "8f", 0.0118, 0.3576, 0.5161], ["S", "8f", 0.1833, 0.1755, 0.6488], ["S", "8f", 0.2005, 0.1714, 0.0618], ["S", "8f", 0.2456, 0.0085, 0.872]], "relaxed_in": "r²SCAN+rVV10", "starting_structure": "a measured one from the Crystallography Open Database"}, "values": {"band_gap_by_r²SCAN0_in_eV": 3.66}, "notes_on_the_results": {"notes": ["Band gap (r²SCAN0): 3.66 eV, indirect, from the zone-boundary point k = (0, 1, 0) to Γ. The least direct gap is 3.81 eV, at the zone-boundary point k = (0, 1, 0). r²SCAN+rVV10's own gap is 2.00 eV, and its least direct gap is 2.13 eV. Here k is in the reciprocal axes of the conventional cell."]}, "run_times": {"this_calculation": ["r²SCAN0 single point with band energies (28 atoms, 12 k-points, bands at 3 k-points): 93 s on 32 vCPUs (AMD EPYC)."]}}